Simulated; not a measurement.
{"formula": "AlSb", "space_group": "F-43m", "property": "the elastic constants, and the bulk, shear and Young's moduli", "method": {"name": "small strains, starting from the crystal as relaxed in revPBE+D3", "program": "our DFT code", "run_in": "revPBE+D3", "as_run": ["Our DFT code strained the relaxed crystal, in revPBE+D3."], "in_general": "The cell is strained slightly along each independent direction, its atoms are relaxed, and the elastic constants are read from the stresses, in the ground state's own method and magnetic order. The moduli are Hill's means for a dense polycrystal at 0 K. They say how a perfect crystal gives at first, and nothing of when it yields or breaks. Our DFT code, VASP or ABINIT gives the forces and stresses, and our own scripts fit the constants to them. Outside our DFT code they also relax the atoms, and they correct VASP's stress for its cutoff."}, "notes": ["Our DFT code strained the relaxed crystal, in revPBE+D3."], "structure": {"cell": {"a": 6.118}, "sites": [["Al", "4a", 0, 0, 0], ["Sb", "4c", 0.25, 0.25, 0.25]], "relaxed_in": "revPBE+D3", "starting_structure": "a measured one from the Crystallography Open Database"}, "values": {"bulk_modulus_in_GPa": 57, "shear_modulus_in_GPa": 30, "Young's_modulus_in_GPa": 76}, "notes_on_the_results": {"notes": ["Elastic constants in GPa (atoms relaxed under strains of about 1%): C₁₁ = 83.2, C₁₂ = 43.4, C₄₄ = 38.7.", "A polycrystal, by Hill's mean: bulk modulus 56.7 GPa, shear modulus 29.7 GPa, Young's modulus 75.8 GPa, Poisson's ratio 0.28."]}, "run_times": {"this_calculation": ["Our DFT code, revPBE+D3 relaxation in a fixed cell for the elastic constants, 2 runs (2 atoms, 7×7×7 k-mesh, 3 steps): 3 to 4 s each on 4 vCPUs (Intel Xeon)."]}}